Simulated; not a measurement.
{"subject": "Diffusion of C as an interstitial, or on a site beside an interstitial Si atom, at charge 0, along the Σ3 (112)[1-10] symmetric tilt boundary of Si (diamond)", "series": ["Interstitials diffusing along the Σ3 (112)[1-10] symmetric tilt boundary of Si (diamond), in which the moving element or its charge changes", "Diffusion of C as an interstitial, or on a site beside an interstitial Si atom, at charge 0, along grain boundaries of Si (diamond), in which the boundary changes"], "method": "Plane-wave PAW r²SCAN, at a cutoff of 390 eV, with no spin–orbit coupling, zero-point energy, tunnelling or entropy. The periodic cell has 224 sites and one defect, 10.2 Å from its images. Its size is fixed, as are the atoms at its second boundary, 15.9 Å away. The perfect crystal's cell has 216 sites, and meshes that are about as dense. A learned potential proposed the defect's forms and the hops between them, some of several atoms at once, within about 4.5 Å of the boundary. An optimiser of ours then relaxed on r²SCAN's forces the forms that might be lowest, and the forms and saddles of the lowest routes, aiming at 0.03 eV/Å, on 3 k-points and with a Gaussian smearing of 0.01 eV. Those runs had no spin. It passed by those of the host's hops that the potential, corrected by the case's DFT results, put about 0.3 eV or more under their route's top. Hops in which atoms pass from site to site in a ring round the cell were left out. Each relaxed hop was traced from end to end, in steps that move no atom by more than about 0.7 Å, so a short one may have no points but its ends and its top. No frequencies were calculated. Each energy is a single point on 3 k-points, with a search for lower electronic states, extrapolated from a smearing of 0.01 eV. In the hybrids that search is the program's lighter one. The other methods are such single points on r²SCAN's deciding structures, on 3 k-points, scaled to their own volume of Si: HSE06 (390 eV, lengths × 0.999), DD-PBE0 (390 eV, lengths × 1.0024) and PBEsol (390 eV, lengths × 0.9978). Lengths, charges and moments are r²SCAN's. DD-PBE0 is a dielectric-dependent hybrid, whose share of exact exchange, 0.085, is one over r²SCAN's electronic permittivity of the host. Levels are means over the k-points, counted from the perfect crystal's valence edge. One with little share near the defect is the host's. A route is a chain of hops that carries C on without end, at least partly along the named direction, and its migration barrier is its highest point over that defect's lowest form. A guest and its vacancy or extra atom travel together, within about half the cell's width, so routes on which they part are left out. Each migration barrier counts from the lowest state in its own cell, so where the boundary binds the mover it can have a higher one than the crystal and still carry more.", "known_errors": "In random cases with a gap, a second search, twice as hard and on another potential, changed the easiest direction's value by 0.14 eV on average (10% of the mean value), and by over 0.1 eV in 2 of 12, and the other direction's by 0.05 eV on average (3% of the mean value), and by over 0.1 eV in 1 of 10. In tests, mostly of metals' grain boundaries, a new search in a cell of about twice the area changed the easiest direction's value by 0.15 eV on average (8% of the mean value), and by over 0.1 eV in 7 of 12, and the other direction's by 0.13 eV on average (6% of the mean value), and by over 0.1 eV in 3 of 11. One ordered boundary or interface at 0 K isn't a real one, which is more disordered and has many routes.", "lab_check": "Too few measurements could be compared to pass or fail our migration barriers in semiconductors. The mean error of r²SCAN was 1.39 eV for 5 activation energies of guests in polycrystalline Si, two of them of one guest (51% of their size, with 4 of ours too low). A dopant's measured one includes the cost of forming the defect that carries it, which a migration barrier doesn't. Counted instead from the dopant on its site, as we did only afterwards, As's two values are 30 and 33% too low.", "clean_boundary": {"method": "r²SCAN", "crystal": "diamond", "sigma": 3, "disorientation_deg": 60.0, "energy_J_m2": 0.426, "excess_volume_A": 0.39, "work_of_separation_J_m2": 2.94, "roomiest_hole_radius_A": 3.09, "roomiest_hole_radius_in_the_bulk_A": 2.36, "repeat_in_coincidence_cells": 2, "found_by": "A search of 14,208 trials on interatomic potentials, ranked by the learned PET-MAD, varied the grains' slide, the boundary's number of atoms and its repeat, at the crystal's composition. r²SCAN relaxed the lowest candidates, and this is the lowest of those that ended soundly, or the simplest that ties with it.", "potential's_drop_across_each_grain_of_this_cell_V": 0.13}, "gap_of_the_perfect_crystal_eV": {"r²SCAN": 0.77, "HSE06": 1.14, "DD-PBE0": 0.99, "PBEsol": 0.47}, "in_the_perfect_crystal": [{"defect": "C as an interstitial, or on a site beside an interstitial Si atom", "searched": {"PET-MAD": {"starts": 89, "forms": 9, "paths": 73}, "r²SCAN": {"forms": 1, "paths": 1}}, "forms": [{"form": "A", "C": {"neighbours_A": {"Si": [1.73, 1.81, 1.81]}, "next_atom_beyond_those_A": 3.27, "Voronoi_volume_A3": 15.1, "from_the_nearest_Si_site_A": 1.08, "Bader_charge_e": -2.74}, "levels": {"r²SCAN": {"highest_filled": {"eV": 0.15, "share_near_the_defect": 0.43}, "lowest_empty": {"eV": 0.71, "share_near_the_defect": 0.34}}, "HSE06": {"highest_filled": {"eV": 0.17, "share_near_the_defect": 0.43}, "lowest_empty": {"eV": 1.09, "share_near_the_defect": 0.32}}}, "over_the_lowest_form_eV": {"r²SCAN": 0.0}}], "main_hops": [{"hop": 1, "between_forms": ["A", "A"], "atoms_that_move_A": [["C", 1.41], ["Si", 0.83], ["Si", 0.83]], "C_at_the_top": {"neighbours_A": {"Si": [1.86, 1.86, 2.05, 2.05]}, "next_atom_beyond_those_A": 3.03, "Voronoi_volume_A3": 13.6}, "levels": {"r²SCAN": {"highest_filled": {"eV": -0.03, "share_near_the_defect": 0.28}, "lowest_empty": {"eV": 0.8, "share_near_the_defect": 0.36}}, "HSE06": {"highest_filled": {"eV": 0.06, "share_near_the_defect": 0.35}, "lowest_empty": {"eV": 1.16, "share_near_the_defect": 0.36}}}, "top_over_its_two_ends_eV": {"r²SCAN": [0.66, 0.66]}, "top_over_the_lowest_form_eV": {"r²SCAN": 0.66}}], "lowest_route_in_any_direction": {"hops_in_a_repeat": 4, "repeat_A": 3.85, "highest_hop": 1, "migration_barrier_eV": {"r²SCAN": 0.66, "HSE06": 0.74, "DD-PBE0": 0.62, "PBEsol": 0.45}}}], "at_the_boundary": [{"defect": "C as an interstitial, or on a site beside an interstitial Si atom", "searched": {"PET-MAD": {"starts": 346, "forms": 293, "paths": 577}, "r²SCAN": {"forms": 39, "paths": 26, "further_tops_looked_at": 91}}, "forms": [{"form": "A", "C": {"height_A": 1.67, "neighbours_A": {"Si": [1.92, 1.94, 1.95, 1.96]}, "next_atom_beyond_those_A": 3.32, "Voronoi_volume_A3": 13.1, "from_the_nearest_Si_site_A": 0.64}, "Si_atom_farthest_off_a_site": {"height_A": 0.78, "neighbours_A": {"C": [1.95], "Si": [2.31, 2.5]}, "next_atom_beyond_those_A": 2.77, "Voronoi_volume_A3": 23.4, "from_the_nearest_Si_site_A": 1.55}, "C_to_that_A": 1.95, "host_atoms_well_off_their_sites": 1, "levels": {"r²SCAN": {"highest_filled": {"eV": -0.29, "share_near_the_defect": 0.29}, "lowest_empty": {"eV": 1.08, "share_near_the_defect": 0.1}}, "HSE06": {"highest_filled": {"eV": -0.28, "share_near_the_defect": 0.3}, "lowest_empty": {"eV": 1.46, "share_near_the_defect": 0.07}}}, "over_the_lowest_form_eV": {"r²SCAN": 0.0}}, {"form": "B", "C": {"height_A": 2.22, "neighbours_A": {"Si": [1.74, 1.81, 1.82]}, "next_atom_beyond_those_A": 3.16, "Voronoi_volume_A3": 15.0, "from_the_nearest_Si_site_A": 1.1}, "levels": {"r²SCAN": {"highest_filled": {"eV": 0.0, "share_near_the_defect": 0.49}, "lowest_empty": {"eV": 0.67, "share_near_the_defect": 0.43}}}, "over_the_lowest_form_eV": {"r²SCAN": 0.68}}, {"form": "C", "C": {"height_A": 1.16, "neighbours_A": {"Si": [1.75, 1.82, 1.83]}, "next_atom_beyond_those_A": 3.06, "Voronoi_volume_A3": 14.5, "from_the_nearest_Si_site_A": 1.05}, "levels": {"r²SCAN": {"highest_filled": {"eV": 0.01, "share_near_the_defect": 0.52}, "lowest_empty": {"eV": 0.82, "share_near_the_defect": 0.45}}}, "over_the_lowest_form_eV": {"r²SCAN": 1.07}}], "main_hops": [{"hop": 1, "between_forms": ["one that isn't listed", "one that isn't listed"], "atoms_that_move_A": [["C", 1.11], ["Si", 1.07]], "C_at_the_top": {"height_A": 1.23, "neighbours_A": {"Si": [1.79, 1.84, 1.9]}, "next_atom_beyond_those_A": 2.59, "Voronoi_volume_A3": 15.4}, "levels": {"r²SCAN": {"highest_filled": {"eV": 0.12, "share_near_the_defect": 0.56}, "lowest_empty": {"eV": 0.72, "share_near_the_defect": 0.54}}}, "top_over_the_lowest_form_eV": {"r²SCAN": 1.41}}, {"hop": 2, "between_forms": ["one that isn't listed", "one that isn't listed"], "atoms_that_move_A": [["C", 1.32], ["Si", 0.94], ["Si", 0.86]], "C_at_the_top": {"height_A": 1.54, "neighbours_A": {"Si": [1.84, 1.87, 1.96, 2.12]}, "next_atom_beyond_those_A": 2.98, "Voronoi_volume_A3": 13.6}, "levels": {"r²SCAN": {"highest_filled": {"eV": -0.02, "share_near_the_defect": 0.42}, "lowest_empty": {"eV": 0.85, "share_near_the_defect": 0.45}}}, "top_over_the_lowest_form_eV": {"r²SCAN": 1.43}}, {"hop": 3, "between_forms": ["C", "one that isn't listed"], "atoms_that_move_A": [["Si", 1.24], ["C", 0.82]], "C_at_the_top": {"height_A": 0.8, "neighbours_A": {"Si": [1.8, 1.87, 1.94]}, "next_atom_beyond_those_A": 2.52, "Voronoi_volume_A3": 14.6}, "levels": {"r²SCAN": {"highest_filled": {"eV": -0.04, "share_near_the_defect": 0.61}, "lowest_empty": {"eV": 0.74, "share_near_the_defect": 0.59}}, "HSE06": {"highest_filled": {"eV": 0.0, "share_near_the_defect": 0.62}, "lowest_empty": {"eV": 1.13, "share_near_the_defect": 0.59}}}, "top_over_the_lowest_form_eV": {"r²SCAN": 1.45}}, {"hop": 4, "between_forms": ["C", "B"], "atoms_that_move_A": [["C", 1.15], ["Si", 0.97], ["Si", 0.94]], "C_at_the_top": {"height_A": 1.44, "neighbours_A": {"Si": [1.83, 1.86, 1.93, 2.32]}, "next_atom_beyond_those_A": 2.97, "Voronoi_volume_A3": 14.0}, "levels": {"r²SCAN": {"highest_filled": {"eV": -0.29, "share_near_the_defect": 0.3}, "lowest_empty": {"eV": 0.81, "share_near_the_defect": 0.56}}, "HSE06": {"highest_filled": {"eV": -0.25, "share_near_the_defect": 0.34}, "lowest_empty": {"eV": 1.2, "share_near_the_defect": 0.54}}}, "top_over_its_two_ends_eV": {"r²SCAN": [0.4, 0.79]}, "top_over_the_lowest_form_eV": {"r²SCAN": 1.47}}], "lowest_route_along_[1-10]": {"hops_in_a_repeat": 27, "repeat_A": {"[1-10]": 3.85, "[11-1]": 9.43}, "highest_hop": 4, "migration_barrier_eV": {"r²SCAN": 1.47, "HSE06": 1.58, "DD-PBE0": 1.47, "PBEsol": 1.48}}, "lowest_route_along_[11-1]": {"hops_in_a_repeat": 27, "repeat_A": {"[1-10]": 3.85, "[11-1]": 9.43}, "highest_hop": 4, "migration_barrier_eV": {"r²SCAN": 1.47, "HSE06": 1.58, "DD-PBE0": 1.47, "PBEsol": 1.48}}}], "result": {"in the perfect crystal": {"migration_barrier_eV": {"r²SCAN": 0.66, "HSE06": 0.74, "DD-PBE0": 0.62, "PBEsol": 0.45}}, "along [1-10]": {"migration_barrier_eV": {"r²SCAN": 1.47, "HSE06": 1.58, "DD-PBE0": 1.47, "PBEsol": 1.48}}, "along [11-1]": {"migration_barrier_eV": {"r²SCAN": 1.47, "HSE06": 1.58, "DD-PBE0": 1.47, "PBEsol": 1.48}}, "segregation_energy_eV_negative_if_bound": {"r²SCAN": -0.91, "HSE06": -1.0, "DD-PBE0": -0.95, "PBEsol": -1.06}, "easiest_top_over_the_lowest_state_in_the_perfect_crystal_eV": {"r²SCAN": 0.56, "HSE06": 0.58, "DD-PBE0": 0.52, "PBEsol": 0.42}, "easiest_direction_less_the_perfect_crystal_eV": {"r²SCAN": 0.82, "HSE06": 0.85, "DD-PBE0": 0.85, "PBEsol": 1.03}, "agreement": "The methods agree on the sign. In r²SCAN, HSE06, DD-PBE0 and PBEsol the migration barrier is higher along the boundary. They span 0.21 eV, or 20% of the largest.", "with_the_segregation_energy_counted": {"about": "That difference plus the segregation energy is the change in the activation energy of the flux that this defect carries, while it's dilute and in equilibrium with the perfect crystal. A strongly bound one soon fills its sites, and then gains less. Another defect may carry more.", "easiest_direction_less_the_perfect_crystal_eV": {"r²SCAN": -0.1, "HSE06": -0.15, "DD-PBE0": -0.1, "PBEsol": -0.02}, "agreement": "In r²SCAN, HSE06 and DD-PBE0 that flux has a lower activation energy along the boundary. In PBEsol the difference is within 0.05 eV of zero. They span 0.13 eV, or 87% of the largest."}, "log10_rates": {"about": "The common logarithm of (kT/h) exp(−E/kT), per second, with that migration barrier as E. The prefactor is assumed, and entropies and correlation are left out, so it may be off by a few powers of ten. It's for a defect that is already there.", "at_400_C": {"easiest direction": {"r²SCAN": 2.1, "HSE06": 1.3, "DD-PBE0": 2.1, "PBEsol": 2.1, "spread": 0.8}, "perfect crystal": {"r²SCAN": 8.2, "HSE06": 7.6, "DD-PBE0": 8.5, "PBEsol": 9.8, "spread": 2.2}}, "at_1000_C": {"easiest direction": {"r²SCAN": 7.6, "HSE06": 7.2, "DD-PBE0": 7.6, "PBEsol": 7.6, "spread": 0.4}, "perfect crystal": {"r²SCAN": 10.8, "HSE06": 10.5, "DD-PBE0": 11.0, "PBEsol": 11.6, "spread": 1.1}}}}, "structures": {"of": "C as an interstitial, or on a site beside an interstitial Si atom, at the boundary, relaxed in r²SCAN", "cell_A": [[11.549, 9.4297, 0.0], [-3.8497, 9.4297, 0.0], [0.0, 0.0, 31.8957]], "boundary_at_z_A": 15.95, "symbols": "Si Si Si Si Si Si Si Si Si Si Si Si Si Si Si Si Si Si Si Si Si Si Si Si Si Si Si Si Si Si Si Si Si Si Si Si Si Si Si Si Si Si Si Si Si Si Si Si Si Si Si Si Si Si Si Si Si Si Si Si Si Si Si Si Si Si Si Si Si Si Si Si Si Si Si Si Si Si Si Si Si Si Si Si Si Si Si Si Si Si Si Si Si Si Si Si Si Si Si Si Si Si Si Si Si Si Si Si Si Si Si Si Si Si Si Si Si Si Si Si Si Si Si Si Si Si Si Si Si Si Si Si Si Si Si Si Si Si Si Si Si Si Si Si Si Si Si Si Si Si Si Si Si Si Si Si Si Si Si Si Si Si Si Si Si Si Si Si Si Si Si Si Si Si Si Si Si Si Si Si Si Si Si Si Si Si Si Si Si Si Si Si Si Si Si Si Si Si Si Si Si Si Si Si Si Si Si Si Si Si Si Si Si Si Si Si Si Si Si Si Si Si Si Si C", "lowest_form_A": [[4.71, 0.81, 0.08], [1.07, 0.82, 0.08], [6.74, 2.03, 0.44], [2.89, 2.27, 0.5], [4.88, 6.32, 1.68], [8.6, 6.32, 1.68], [5.51, 8.61, 1.72], [7.97, 8.61, 1.73], [6.74, 3.99, 31.01], [2.89, 4.15, 31.02], [4.86, 5.39, 31.42], [8.62, 5.39, 31.42], [8.56, 10.24, 0.08], [4.92, 10.25, 0.08], [10.59, 11.46, 0.44], [6.74, 11.7, 0.5], [8.73, 15.75, 1.68], [12.44, 15.75, 1.68], [9.36, 18.04, 1.72], [11.82, 18.04, 1.73], [10.59, 13.42, 31.01], [6.74, 13.58, 31.02], [8.71, 14.82, 31.42], [12.47, 14.82, 31.42], [6.73, 2.99, 2.68], [2.89, 3.17, 2.7], [2.89, 5.57, 2.74], [6.74, 5.37, 2.78], [1.0, 2.33, 3.83], [4.79, 2.33, 3.84], [4.89, 9.4, 3.87], [8.58, 9.4, 3.89], [10.59, 8.62, 4.91], [2.89, 6.27, 4.99], [6.73, 6.21, 5.0], [6.72, 8.58, 5.09], [8.66, 3.1, 6.04], [4.81, 3.1, 6.06], [8.67, 5.46, 6.1], [4.8, 5.46, 6.12], [6.74, 2.33, 7.16], [2.89, 2.31, 7.18], [10.6, 9.39, 7.18], [6.71, 9.38, 7.29], [8.68, 8.59, 8.3], [8.66, 6.24, 8.32], [4.8, 6.23, 8.35], [4.78, 8.59, 8.41], [6.75, 3.11, 9.38], [2.9, 3.09, 9.41], [6.74, 5.48, 9.46], [2.88, 5.46, 9.49], [4.85, 2.29, 10.47], [0.96, 2.24, 10.42], [8.67, 9.38, 10.51], [4.79, 9.35, 10.68], [6.76, 6.29, 11.71], [2.87, 6.25, 11.74], [6.8, 8.65, 11.77], [10.5, 8.63, 11.78], [4.88, 3.14, 12.65], [8.61, 2.98, 12.73], [4.84, 5.46, 12.76], [8.64, 5.35, 12.76], [2.95, 2.39, 13.74], [6.69, 2.38, 14.06], [3.56, 0.1, 13.92], [6.02, 0.06, 13.96], [4.77, 5.44, 15.1], [8.71, 5.36, 15.09], [6.73, 4.3, 15.79], [2.91, 3.99, 15.48], [6.8, 8.65, 16.03], [10.47, 8.66, 16.04], [4.8, 7.38, 16.41], [8.65, 7.24, 16.46], [7.4, 2.09, 16.73], [3.1, 3.1, 17.63], [5.9, 0.54, 17.55], [3.52, 0.76, 17.65], [4.86, 6.4, 18.61], [8.69, 6.41, 18.67], [8.48, 4.07, 18.59], [5.13, 4.03, 18.56], [10.6, 7.16, 19.78], [6.76, 7.17, 19.78], [6.67, -0.01, 19.74], [2.97, 0.01, 19.83], [0.96, 0.81, 20.86], [8.6, 3.22, 20.82], [4.91, 3.21, 20.82], [4.86, 0.83, 20.97], [2.9, 6.31, 21.95], [6.74, 6.35, 21.98], [2.95, 3.96, 21.95], [6.75, 3.99, 22.05], [4.8, 7.12, 23.06], [8.67, 7.13, 23.08], [0.95, 0.03, 23.12], [4.85, 0.04, 23.19], [2.88, 0.83, 24.22], [2.92, 3.18, 24.2], [6.75, 3.2, 24.27], [6.76, 0.85, 24.32], [4.8, 6.32, 25.27], [8.68, 6.32, 25.28], [4.81, 3.95, 25.38], [8.68, 3.96, 25.39], [6.73, 7.13, 26.3], [10.59, 7.17, 26.36], [2.88, 0.04, 26.43], [6.75, 0.07, 26.59], [4.78, 3.14, 27.62], [8.7, 3.14, 27.63], [4.74, 0.78, 27.69], [1.04, 0.78, 27.71], [6.74, 6.24, 28.43], [2.89, 6.43, 28.54], [6.74, 3.92, 28.65], [2.89, 4.07, 28.68], [8.59, 7.0, 29.66], [4.89, 7.0, 29.67], [7.97, 9.29, 29.86], [5.51, 9.29, 29.87], [10.58, 12.42, 2.68], [6.74, 12.6, 2.7], [6.74, 15.0, 2.74], [10.59, 14.8, 2.78], [4.84, 11.76, 3.82], [8.63, 11.76, 3.84], [8.74, 18.83, 3.87], [12.43, 18.83, 3.89], [14.44, 18.06, 4.91], [6.74, 15.7, 4.98], [10.58, 15.64, 5.0], [10.57, 18.01, 5.09], [12.53, 12.53, 6.05], [8.64, 12.53, 6.06], [12.52, 14.89, 6.11], [8.65, 14.88, 6.11], [10.6, 11.75, 7.14], [6.71, 11.74, 7.17], [14.45, 18.82, 7.18], [10.57, 18.8, 7.3], [12.54, 18.02, 8.31], [12.52, 15.66, 8.34], [8.65, 15.65, 8.34], [8.64, 18.0, 8.4], [10.6, 12.53, 9.35], [6.69, 12.53, 9.39], [10.59, 14.9, 9.45], [6.72, 14.89, 9.47], [8.65, 11.72, 10.37], [4.77, 11.69, 10.51], [12.54, 18.8, 10.52], [8.64, 18.77, 10.66], [10.62, 15.7, 11.69], [6.69, 15.7, 11.71], [10.66, 18.06, 11.76], [14.37, 18.05, 11.8], [8.65, 12.61, 12.49], [12.5, 12.4, 12.6], [8.66, 14.93, 12.72], [12.5, 14.75, 12.74], [6.81, 11.86, 13.74], [10.49, 11.82, 13.71], [7.41, 9.57, 13.92], [9.87, 9.55, 13.92], [8.65, 14.85, 15.07], [12.46, 14.6, 15.06], [10.49, 13.4, 15.47], [6.77, 13.46, 15.48], [10.65, 17.98, 16.01], [14.24, 17.8, 15.98], [8.62, 16.81, 16.39], [12.41, 16.45, 16.42], [10.52, 12.56, 17.64], [6.67, 12.58, 17.63], [9.86, 10.28, 17.68], [7.39, 10.3, 17.67], [8.66, 15.88, 18.62], [12.52, 15.65, 18.64], [12.58, 13.27, 18.68], [8.61, 13.5, 18.71], [14.44, 16.5, 19.73], [10.62, 16.51, 19.77], [10.52, 9.5, 19.82], [6.8, 9.51, 19.83], [4.78, 10.29, 20.8], [12.54, 12.59, 20.92], [8.66, 12.66, 20.93], [8.67, 10.3, 21.03], [6.73, 15.76, 21.97], [10.6, 15.75, 21.99], [6.7, 13.41, 21.97], [10.61, 13.4, 22.03], [8.66, 16.53, 23.08], [12.54, 16.54, 23.06], [4.78, 9.49, 23.08], [8.68, 9.49, 23.22], [6.7, 10.27, 24.22], [6.72, 12.62, 24.21], [10.6, 12.62, 24.26], [10.61, 10.28, 24.34], [8.65, 15.74, 25.28], [12.54, 15.74, 25.27], [8.65, 13.37, 25.36], [12.55, 13.38, 25.36], [10.59, 16.55, 26.3], [14.44, 16.6, 26.35], [6.72, 9.48, 26.43], [10.6, 9.5, 26.6], [8.63, 12.57, 27.62], [12.56, 12.57, 27.62], [8.59, 10.21, 27.69], [4.88, 10.21, 27.72], [10.59, 15.67, 28.43], [6.74, 15.86, 28.54], [10.59, 13.35, 28.64], [6.74, 13.5, 28.68], [12.44, 16.43, 29.66], [8.74, 16.43, 29.66], [11.82, 18.72, 29.86], [9.36, 18.72, 29.87], [6.83, 3.73, 17.61]], "top_of_the_easiest_route_A": [[4.71, 0.81, 0.08], [1.07, 0.82, 0.08], [6.74, 2.03, 0.44], [2.89, 2.27, 0.5], [4.88, 6.32, 1.68], [8.6, 6.32, 1.68], [5.51, 8.61, 1.72], [7.97, 8.61, 1.73], [6.74, 3.99, 31.01], [2.89, 4.15, 31.02], [4.86, 5.39, 31.42], [8.62, 5.39, 31.42], [8.56, 10.24, 0.08], [4.92, 10.25, 0.08], [10.59, 11.46, 0.44], [6.74, 11.7, 0.5], [8.73, 15.75, 1.68], [12.44, 15.75, 1.68], [9.36, 18.04, 1.72], [11.82, 18.04, 1.73], [10.59, 13.42, 31.01], [6.74, 13.58, 31.02], [8.71, 14.82, 31.42], [12.47, 14.82, 31.42], [6.73, 2.99, 2.67], [2.89, 3.17, 2.69], [2.89, 5.57, 2.74], [6.74, 5.37, 2.77], [0.99, 2.33, 3.82], [4.78, 2.32, 3.83], [4.89, 9.4, 3.86], [8.57, 9.4, 3.89], [10.59, 8.62, 4.91], [2.89, 6.26, 4.98], [6.73, 6.21, 4.99], [6.71, 8.58, 5.08], [8.66, 3.1, 6.02], [4.8, 3.1, 6.05], [8.66, 5.45, 6.09], [4.8, 5.45, 6.11], [6.74, 2.32, 7.14], [2.88, 2.3, 7.15], [10.6, 9.39, 7.17], [6.7, 9.37, 7.29], [8.68, 8.58, 8.29], [8.66, 6.23, 8.31], [4.8, 6.22, 8.34], [4.78, 8.57, 8.41], [6.74, 3.1, 9.35], [2.87, 3.09, 9.36], [6.74, 5.47, 9.45], [2.87, 5.46, 9.47], [4.81, 2.28, 10.39], [0.95, 2.24, 10.41], [8.67, 9.37, 10.5], [4.78, 9.33, 10.69], [6.76, 6.27, 11.69], [2.85, 6.26, 11.71], [6.8, 8.63, 11.76], [10.5, 8.61, 11.77], [4.83, 3.14, 12.53], [8.63, 2.96, 12.63], [4.81, 5.47, 12.72], [8.64, 5.32, 12.74], [2.95, 2.42, 13.73], [6.65, 2.34, 13.8], [3.56, 0.13, 13.92], [6.02, 0.02, 14.08], [4.8, 5.45, 15.06], [8.65, 5.27, 15.07], [6.67, 4.04, 15.48], [2.92, 4.04, 15.48], [6.9, 8.62, 16.02], [10.47, 8.6, 16.03], [4.92, 7.4, 16.4], [8.68, 7.14, 16.45], [6.68, 3.2, 17.65], [2.99, 3.12, 17.63], [6.08, 0.93, 17.73], [3.62, 0.83, 17.69], [4.88, 6.47, 18.61], [8.69, 6.27, 18.65], [8.69, 3.89, 18.7], [4.82, 4.11, 18.75], [10.58, 7.11, 19.77], [6.8, 7.11, 19.8], [6.67, 0.12, 19.85], [2.99, 0.05, 19.84], [0.97, 0.82, 20.85], [8.68, 3.18, 20.94], [4.82, 3.24, 20.96], [4.83, 0.88, 21.06], [2.88, 6.38, 21.87], [6.76, 6.34, 22.01], [2.88, 4.03, 22.02], [6.76, 3.98, 22.06], [4.8, 7.11, 23.05], [8.69, 7.12, 23.1], [0.96, 0.05, 23.12], [4.84, 0.06, 23.25], [2.87, 0.86, 24.24], [2.88, 3.21, 24.24], [6.75, 3.2, 24.29], [6.77, 0.85, 24.35], [4.8, 6.32, 25.26], [8.69, 6.32, 25.3], [4.8, 3.96, 25.39], [8.68, 3.96, 25.41], [6.74, 7.13, 26.3], [10.6, 7.17, 26.36], [2.87, 0.05, 26.45], [6.75, 0.07, 26.61], [4.78, 3.14, 27.63], [8.7, 3.14, 27.64], [4.74, 0.78, 27.7], [1.04, 0.78, 27.73], [6.74, 6.24, 28.43], [2.89, 6.43, 28.54], [6.74, 3.92, 28.66], [2.89, 4.07, 28.68], [8.59, 7.0, 29.66], [4.89, 7.0, 29.67], [7.98, 9.29, 29.86], [5.51, 9.29, 29.87], [10.58, 12.42, 2.67], [6.74, 12.6, 2.69], [6.74, 15.0, 2.73], [10.58, 14.8, 2.78], [4.83, 11.75, 3.81], [8.63, 11.75, 3.83], [8.74, 18.83, 3.87], [12.43, 18.83, 3.89], [14.44, 18.05, 4.91], [6.74, 15.69, 4.98], [10.58, 15.64, 4.99], [10.57, 18.01, 5.09], [12.51, 12.53, 6.03], [8.65, 12.52, 6.05], [12.52, 14.88, 6.09], [8.65, 14.88, 6.1], [10.59, 11.75, 7.13], [6.71, 11.73, 7.14], [14.45, 18.82, 7.18], [10.57, 18.8, 7.29], [12.53, 18.01, 8.32], [12.51, 15.66, 8.32], [8.64, 15.65, 8.33], [8.63, 18.0, 8.39], [10.59, 12.53, 9.34], [6.7, 12.52, 9.34], [10.59, 14.9, 9.44], [6.72, 14.88, 9.45], [8.65, 11.71, 10.35], [4.79, 11.67, 10.44], [12.53, 18.79, 10.54], [8.64, 18.76, 10.66], [10.6, 15.7, 11.68], [6.69, 15.68, 11.68], [10.65, 18.07, 11.76], [14.35, 18.05, 11.86], [8.64, 12.6, 12.48], [12.49, 12.39, 12.6], [8.65, 14.92, 12.7], [12.48, 14.75, 12.71], [6.81, 11.84, 13.72], [10.48, 11.79, 13.69], [7.44, 9.55, 13.9], [9.88, 9.52, 13.9], [8.64, 14.85, 15.05], [12.42, 14.57, 15.04], [10.46, 13.36, 15.44], [6.76, 13.45, 15.47], [10.59, 18.11, 16.03], [14.4, 17.97, 16.38], [8.62, 16.82, 16.39], [12.19, 16.44, 16.34], [10.52, 12.52, 17.62], [6.82, 12.55, 17.63], [9.89, 10.23, 17.67], [7.44, 10.25, 17.68], [8.67, 15.88, 18.62], [12.52, 15.64, 18.61], [12.53, 13.26, 18.64], [8.68, 13.5, 18.73], [14.44, 16.65, 19.59], [10.63, 16.56, 19.74], [10.53, 9.46, 19.82], [6.84, 9.47, 19.84], [4.84, 10.26, 20.88], [12.52, 12.61, 20.91], [8.68, 12.66, 20.94], [8.69, 10.28, 21.03], [6.75, 15.76, 21.98], [10.61, 15.77, 21.97], [6.75, 13.41, 22.05], [10.61, 13.42, 22.04], [8.68, 16.55, 23.07], [12.54, 16.56, 23.06], [4.81, 9.47, 23.13], [8.69, 9.48, 23.24], [6.73, 10.27, 24.25], [6.74, 12.62, 24.26], [10.6, 12.64, 24.27], [10.62, 10.28, 24.34], [8.66, 15.75, 25.28], [12.54, 15.76, 25.27], [8.66, 13.38, 25.39], [12.53, 13.39, 25.4], [10.6, 16.57, 26.3], [14.44, 16.6, 26.36], [6.73, 9.47, 26.46], [10.6, 9.51, 26.6], [8.64, 12.57, 27.63], [12.55, 12.58, 27.64], [8.59, 10.21, 27.71], [4.89, 10.21, 27.73], [10.59, 15.67, 28.43], [6.75, 15.86, 28.54], [10.59, 13.36, 28.66], [6.74, 13.5, 28.68], [12.44, 16.43, 29.66], [8.75, 16.43, 29.67], [11.82, 18.72, 29.86], [9.36, 18.72, 29.87], [2.13, 7.16, 17.39]]}, "run_times": ["search for forms and paths on the learned potential PET-MAD (225 atoms): 16,309 s on 16 vCPUs (AMD EPYC 9755).", "r²SCAN relaxations of forms, paths and saddles in the DFT code, 25 runs (225 atoms): 11 to 222 s each on one H100.", "search for forms and paths on the learned potential PET-MAD, 16 runs (217 to 225 atoms): 4 to 5,572 s each on 8 vCPUs (AMD EPYC 9755).", "force constants on the learned potential PET-MAD, from which DFT's optimiser starts, 7 runs (225 atoms): 77 to 578 s each on 8 vCPUs (AMD EPYC 9755).", "r²SCAN single point, with a search for lower electronic states, in the DFT code, 9 runs (217 to 225 atoms): 14 to 23 s each on one H100.", "HSE06 stresses of the perfect crystal, for its lattice, in the DFT code (2 atoms): 7 s on 16 vCPUs (AMD EPYC).", "HSE06 single point, with a search for lower electronic states, in the DFT code, 7 runs (216 to 225 atoms): 31 to 41 s each on one H100.", "r²SCAN electronic permittivity of the perfect crystal (2 atoms): 3 s on 16 vCPUs (AMD EPYC).", "DD-PBE0 stresses of the perfect crystal, for its lattice, in the DFT code (2 atoms): 12 s on 16 vCPUs (AMD EPYC).", "DD-PBE0 single point, with a search for lower electronic states, in the DFT code, 6 runs (217 to 225 atoms): 34 to 40 s each on one H100.", "PBEsol stresses of the perfect crystal, for its lattice, in the DFT code (2 atoms): 3 s on 16 vCPUs (AMD EPYC).", "PBEsol single point, with a search for lower electronic states, in the DFT code, 6 runs (216 to 225 atoms): 12 to 14 s each on one H100.", "r²SCAN single point, with a search for lower electronic states, in the DFT code, 2 runs (216 to 224 atoms): 205 to 206 s each on 16 vCPUs (AMD EPYC).", "PBEsol single point, with a search for lower electronic states, in the DFT code (224 atoms): 594 s on 16 vCPUs (AMD EPYC 9755).", "r²SCAN band edges of the perfect crystal (2 atoms): 3 s on 16 vCPUs (AMD EPYC).", "HSE06 band edges of the perfect crystal (2 atoms): 5 s on 16 vCPUs (AMD EPYC).", "DD-PBE0 band edges of the perfect crystal (2 atoms): 5 s on 16 vCPUs (AMD EPYC).", "PBEsol band edges of the perfect crystal (2 atoms): 4 s on 16 vCPUs (AMD EPYC).", "r²SCAN relaxations of forms, paths and saddles in the DFT code, 2 runs (217 atoms): 594 to 659 s each on 8 vCPUs (AMD EPYC 9755).", "DD-PBE0 single point, with a search for lower electronic states, in the DFT code (216 atoms): 41 s on one H200."]}